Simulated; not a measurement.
{"property": "hyperfine couplings of a paramagnetic defect, as ESR and ENDOR would see them", "host": "wurtzite GaN", "formula": "GaN", "defect": "Ca on a site of Ga next to Ge on a site of Ga", "symbol": "Ca_Ga–Ge_Ga", "charge": 1, "spin_S": "1/2", "method": "Every coupling is calculated by DFT, and not measured, in the plane-wave PAW program VASP 6.6.1 (a patched build), with the tensors as in Szász, Hornos, Marsman and Gali (Phys. Rev. B 88, 075202). Each is under its method's name: the screened hybrid HSE06; DD-PBE0, an unscreened hybrid with a share of 1/ε∞ = 0.184 of exact exchange (with ε∞ from r²SCAN in our DFT code); the meta-GGA r²SCAN; or the GGA PBEsol. With less exact exchange a trapped carrier tends to spread further. The cell has 156 sites, on r²SCAN's lattice from our DFT code, with the Γ point alone, a cutoff of 405 eV and the PAW files Ca_sv_GW, Ga_d_GW, Ge_d_GW and N. The starting structure and the spin came from an earlier search over sites, shapes and spins, in r²SCAN and HSE06 in our DFT code. HSE06 relaxed it at that spin, aiming at forces under 0.05 eV/Å. Each method was then made self-consistent at that one structure and spin, from HSE06's orbitals. To show the one k-point's error, which is probably smaller in the hybrids, PBEsol was also run on a 2×2×2 Monkhorst–Pack mesh. The contact term includes VASP's perturbative term for the core's polarisation at N, which VASP finds with a GGA's potential in every method. It leaves out the frozen core's polarisation at Ca, Ga and Ge. The calculation is scalar-relativistic, with no spin–orbit coupling, and so has no g shift and no orbital term. It has no vibrations either. Nuclear spins, moments and abundances are from EasySpin's table, after Stone (IAEA INDC(NDS)-0658 and 0650).", "lab_check": "For nuclei other than transition-metal guests' own, the method passed its check against 73 measured couplings of 45 centres: HSE06's median error in a coupling's size was 7%, with 65 within 30%. DD-PBE0's was 7%, r²SCAN's 10% and PBEsol's 19%. HSE06's median error in 16 measured quadrupole couplings' sizes was 8%, and 58 of 71 centres had the point group of their source's model. Signs weren't checked, and many of the measured values were read from abstracts or from others' tables. Another 8 measured centres have no finished calculation.", "known_error": "In tests in HSE06 on a few centres, the largest coupling of the atom with the most spin changed by up to 7% in a cell twice as large (5 centres, in SiC, AlN, Si₃N₄ and HfO₂), by up to 3% with a higher cutoff and finer grids (9 centres), and by under 1% when relaxed further (10). In the first two of those tests, weaker couplings changed by up to 11% and 6%. All of those were at the Γ point. For five more centres in smaller cells of InGaZnO₄, In₂O₃ and ZnO, three of them at a mean-value point, the higher cutoff and finer grids changed none by over 4%. In narrower gaps the spin reaches further, and the errors are larger: for Se⁺ in Si, in PBEsol, 512 sites on a mesh changed the nearest Si's coupling by about 20%, and a weaker one by over a factor of two. Each PAW file was tested on a few small radicals or free ions, against all-electron X2C in PySCF in the same functional, with the coupling's operator by our own code. Each isotope below has VASP's error in a for the worst test with s-like spin, and for the worst with pure p or d spin, whose a comes from polarisation alone, where there was such a test. Those errors are percentages of the all-electron HSE06 value, and a positive one lies on the side away from zero. With p or d spin, much of r²SCAN's and PBEsol's difference from HSE06 in a is this error in the core's treatment, so b and the atoms' spins compare the functionals more fairly. The field gradients weren't tested in that way. Quadrupole couplings of B, Zn, Ga, Ge and In may be somewhat off. Searching 61 defects again, with three times the random moves, found a lower state at 7 of their 183 stable charges (4%).", "definitions": "Couplings are for H = S·A·I, with the state's whole spin S, and include the sign of the isotope's magnetic moment. The isotropic part a is the contact term. The axial part b is half of the dipolar principal value of largest size, so an axial tensor has a + 2b along its axis and a − b across it. At g = 2, 28.0 MHz splits a line by 1 mT. Vzz is the electric field gradient's principal value of largest size, and η is |Vxx − Vyy|/|Vzz|. In the methods other than HSE06, b and Vzz are from the principal values whose axes lie nearest to HSE06's. An atom's spin is the net spin, in electrons, of all the space that is nearer to it than to any other atom, so a vacancy's is shared among its neighbours. The parts by angular momentum are those within its PAW sphere, which misses much of a diffuse orbital and can take in some of a neighbour's. Places are in Å from the defect's middle. They and the axes are in the Cartesian frame of the primitive cell below. A small v is a vacancy.", "structure_in_HSE06": {"in_words": "One Ca lies on a 4-fold site of Ga, with 4 N at 2.19 to 2.27 Å. One Ge lies on a 4-fold site of Ga, with 4 N at 1.83 to 1.89 Å. Those two atoms are 3.35 Å apart.", "atoms_as_element_x_y_z_spin": ["Ca -0.04 -0.96 -1.37 0.04", "Ge 0.04 0.96 1.37 0.00", "N 0.03 -0.81 0.90 0.00", "N 1.57 1.84 0.73 0.00", "N -1.49 1.85 0.73 0.00", "N 0.04 0.98 3.26 0.00", "N 1.84 -1.92 -1.97 0.01", "N 0.04 1.16 -1.96 0.01", "N -1.92 -2.00 -2.03 0.77"]}, "spin_on_all_atoms_by_element": {"HSE06": {"Ca": 0.04, "Ga": -0.02, "Ge": 0.0, "N": 0.98}, "DD-PBE0": {"Ca": 0.04, "Ga": -0.02, "Ge": 0.0, "N": 0.98}, "r²SCAN": {"Ca": 0.04, "Ga": -0.03, "Ge": 0.0, "N": 0.99}, "PBEsol": {"Ca": 0.03, "Ga": 0.0, "Ge": 0.0, "N": 0.97}, "PBEsol on the mesh": {"Ca": 0.04, "Ga": 0.0, "Ge": 0.0, "N": 0.96}}, "isotopes": {"⁴³Ca": {"I": "7/2", "γ/2π_MHz/T": -2.869, "Q_barn": -0.0408, "natural_abundance_percent": 0.135, "tests_on_radicals": {"with s-like spin": {"all_electron_a_in_HSE06_MHz": -299, "VASP's_error_percent": {"HSE06": 2, "r²SCAN": 3, "PBEsol": 3}}, "VASP's_error_in_b_in_HSE06_percent": -3}}, "⁷³Ge": {"I": "9/2", "γ/2π_MHz/T": -1.49, "Q_barn": -0.19, "natural_abundance_percent": 7.73, "tests_on_radicals": {"with s-like spin": {"all_electron_a_in_HSE06_MHz": -209, "VASP's_error_percent": {"HSE06": -3, "r²SCAN": -4, "PBEsol": 0}}, "with pure p spin": {"all_electron_a_in_HSE06_MHz": -60.2, "VASP's_error_percent": {"HSE06": -12, "r²SCAN": -18, "PBEsol": 1}}, "VASP's_error_in_b_in_HSE06_percent": -1}}, "¹⁴N": {"I": "1", "γ/2π_MHz/T": 3.078, "Q_barn": 0.02044, "natural_abundance_percent": 99.632, "tests_on_radicals": {"with s-like spin": {"all_electron_a_in_HSE06_MHz": 127, "VASP's_error_percent": {"HSE06": 2, "r²SCAN": 13, "PBEsol": 5}}, "with pure p spin": {"all_electron_a_in_HSE06_MHz": 26.2, "VASP's_error_percent": {"HSE06": 6, "r²SCAN": 67, "PBEsol": 22}}, "VASP's_error_in_b_in_HSE06_percent": 3}}, "⁶⁹Ga": {"I": "3/2", "γ/2π_MHz/T": 10.248, "Q_barn": 0.171, "natural_abundance_percent": 60.108, "tests_on_radicals": {"with s-like spin": {"all_electron_a_in_HSE06_MHz": 1783, "VASP's_error_percent": {"HSE06": -1, "r²SCAN": -3, "PBEsol": 0}}, "with pure p spin": {"all_electron_a_in_HSE06_MHz": -310, "VASP's_error_percent": {"HSE06": 22, "r²SCAN": 31, "PBEsol": 5}}, "VASP's_error_in_b_in_HSE06_percent": -2}}}, "about_the_shells": "No symmetry was imposed on the runs. The approximate point group has those of the crystal's operations that keep the nearby atoms within 0.07 Å (0.2 Å in a flexible network, if its bonds match), and the main spins and their couplings within 15%, in HSE06 or on a mesh if one was run. Spins and tensors are averaged over it, since the supercell and its k-point often have less symmetry than the defect. Where they split like nuclei by more than that, the group found is too low. A shell is the nuclei of one element that lie about as far from the defect's middle and whose principal values match within about 5% of the largest, by symmetry or by chance. Its values are their mean, and its place, neighbours and axis are those of one of them. Only the defect's own atoms, those with the most spin and the most strongly coupled are given, and none that lies nearly as close to the defect's image in the next cell. The values are for one frozen structure, whose spin can be gathered on fewer atoms than ESR finds. A real centre that hops or tunnels between like distortions shows their average, and one on another of the host's sites may differ.", "approximate_point_group": "C1", "shells": [{"nucleus": "⁴³Ca", "count": 1, "role": "the defect's own", "place_Å": "-0.04 -0.96 -1.37", "from_the_nearest_atom_with_the_most_spin_Å": 2.25, "neighbours": "4 N at 2.19 to 2.27 Å", "spin_on_each_atom": {"HSE06": 0.043, "DD-PBE0": 0.041, "r²SCAN": 0.038, "PBEsol": 0.032, "PBEsol on the mesh": 0.035}, "spin_in_its_sphere_in_HSE06": {"s": 0.005, "p": 0.012, "d": 0.027}, "isotropic_a_MHz": {"HSE06": -15.5, "DD-PBE0": -9.39, "r²SCAN": -4.66, "PBEsol": 3.22, "PBEsol on the mesh": 4.81}, "axial_b_MHz": {"HSE06": -7.05, "DD-PBE0": -6.98, "r²SCAN": -6.54, "PBEsol": -4.9, "PBEsol on the mesh": -5.88}, "principal_values_in_HSE06_MHz": [-29.5, -8.45, -8.35], "axis_of_b_in_HSE06": "0.86 0.45 0.24", "quadrupole_coupling_eQVzz/h_MHz": {"HSE06": -2.96, "DD-PBE0": -2.8, "PBEsol": -1.05, "PBEsol on the mesh": -1.63}, "η_in_HSE06": 0.81}, {"nucleus": "⁷³Ge", "count": 1, "role": "the defect's own", "place_Å": "0.04 0.96 1.37", "from_the_nearest_atom_with_the_most_spin_Å": 4.92, "neighbours": "4 N at 1.83 to 1.89 Å", "spin_on_each_atom": {"HSE06": 0.0, "DD-PBE0": 0.0, "r²SCAN": 0.0, "PBEsol": 0.0, "PBEsol on the mesh": 0.0}, "isotropic_a_MHz": {"HSE06": 0.11, "DD-PBE0": 0.13, "r²SCAN": 0.2, "PBEsol": 0.34, "PBEsol on the mesh": 0.22}, "axial_b_MHz": {"HSE06": -0.02, "DD-PBE0": -0.02, "r²SCAN": -0.02, "PBEsol": -0.01, "PBEsol on the mesh": -0.02}, "principal_values_in_HSE06_MHz": [0.14, 0.13, 0.07], "quadrupole_coupling_eQVzz/h_MHz": {"HSE06": 15.8, "DD-PBE0": 15.6, "r²SCAN": 15.2, "PBEsol": 15.1, "PBEsol on the mesh": 15.2}, "η_in_HSE06": 0.14}, {"nucleus": "¹⁴N", "count": 1, "role": "the one with the most spin in HSE06", "place_Å": "-1.92 -2.00 -2.03", "neighbours": "3 Ga at 1.96 to 1.98 Å and 1 Ca at 2.25 Å", "spin_on_each_atom": {"HSE06": 0.767, "DD-PBE0": 0.721, "r²SCAN": 0.642, "PBEsol": 0.409, "PBEsol on the mesh": 0.453}, "spin_in_its_sphere_in_HSE06": {"s": 0.02, "p": 0.507}, "isotropic_a_MHz": {"HSE06": 28.6, "DD-PBE0": 25.6, "r²SCAN": 44.0, "PBEsol": 13.3, "PBEsol on the mesh": 14.5}, "core's_part_of_a_in_HSE06_MHz": -36.8, "axial_b_MHz": {"HSE06": 36.1, "DD-PBE0": 34.2, "r²SCAN": 30.9, "PBEsol": 19.0, "PBEsol on the mesh": 21.0}, "principal_values_in_HSE06_MHz": [101, -7.55, -7.51], "axis_of_b_in_HSE06": "0.82 0.48 0.31", "quadrupole_coupling_eQVzz/h_MHz": {"HSE06": 4.0, "DD-PBE0": 3.59, "r²SCAN": 2.76, "PBEsol": 0.57, "PBEsol on the mesh": 0.98}, "η_in_HSE06": 0.01}, {"nucleus": "⁶⁹Ga", "count": 1, "place_Å": "-3.27 -0.84 -1.23", "from_the_nearest_atom_with_the_most_spin_Å": 1.96, "neighbours": "4 N at 1.92 to 1.96 Å", "spin_on_each_atom": {"HSE06": -0.008, "DD-PBE0": -0.007, "r²SCAN": -0.008, "PBEsol": -0.002, "PBEsol on the mesh": -0.002}, "spin_in_its_sphere_in_HSE06": {"s": -0.006, "p": -0.012, "d": 0.008}, "isotropic_a_MHz": {"HSE06": -98.1, "DD-PBE0": -93.1, "r²SCAN": -90.3, "PBEsol": -56.0, "PBEsol on the mesh": -59.8}, "axial_b_MHz": {"HSE06": 1.34, "DD-PBE0": 1.76, "r²SCAN": 2.11, "PBEsol": 2.34, "PBEsol on the mesh": 2.52}, "principal_values_in_HSE06_MHz": [-100, -98.4, -95.4], "axis_of_b_in_HSE06": "0.96 0.18 0.21", "quadrupole_coupling_eQVzz/h_MHz": {"HSE06": 20.8, "DD-PBE0": 19.7, "r²SCAN": 17.3, "PBEsol": 13.0, "PBEsol on the mesh": 13.9}, "η_in_HSE06": 0.46}, {"nucleus": "⁶⁹Ga", "count": 1, "place_Å": "-1.59 -3.76 -1.23", "from_the_nearest_atom_with_the_most_spin_Å": 1.96, "neighbours": "4 N at 1.92 to 1.96 Å", "spin_on_each_atom": {"HSE06": -0.008, "DD-PBE0": -0.007, "r²SCAN": -0.008, "PBEsol": -0.002, "PBEsol on the mesh": -0.002}, "spin_in_its_sphere_in_HSE06": {"s": -0.006, "p": -0.011, "d": 0.008}, "isotropic_a_MHz": {"HSE06": -97.6, "DD-PBE0": -93.2, "r²SCAN": -92.2, "PBEsol": -58.6, "PBEsol on the mesh": -60.4}, "axial_b_MHz": {"HSE06": 1.35, "DD-PBE0": 1.8, "r²SCAN": 2.22, "PBEsol": 2.56, "PBEsol on the mesh": 2.59}, "principal_values_in_HSE06_MHz": [-99.8, -98.0, -94.9], "axis_of_b_in_HSE06": "0.62 0.76 0.20", "quadrupole_coupling_eQVzz/h_MHz": {"HSE06": 21.7, "DD-PBE0": 20.6, "r²SCAN": 18.2, "PBEsol": 13.7, "PBEsol on the mesh": 14.5}, "η_in_HSE06": 0.4}, {"nucleus": "⁶⁹Ga", "count": 1, "place_Å": "-1.60 -1.83 -3.98", "from_the_nearest_atom_with_the_most_spin_Å": 1.98, "neighbours": "4 N at 1.92 to 1.98 Å", "spin_on_each_atom": {"HSE06": -0.006, "DD-PBE0": -0.005, "r²SCAN": -0.006, "PBEsol": 0.0, "PBEsol on the mesh": 0.0}, "spin_in_its_sphere_in_HSE06": {"s": -0.005, "p": -0.011, "d": 0.009}, "isotropic_a_MHz": {"HSE06": -82.1, "DD-PBE0": -79.9, "r²SCAN": -83.8, "PBEsol": -54.0, "PBEsol on the mesh": -57.6}, "axial_b_MHz": {"HSE06": -2.06, "DD-PBE0": -1.98, "r²SCAN": -2.26, "PBEsol": -2.05, "PBEsol on the mesh": -1.97}, "principal_values_in_HSE06_MHz": [-86.2, -81.8, -78.2], "quadrupole_coupling_eQVzz/h_MHz": {"HSE06": 26.5, "DD-PBE0": 25.3, "r²SCAN": 22.7, "PBEsol": 17.5, "PBEsol on the mesh": 18.5}, "η_in_HSE06": 0.27}, {"nucleus": "⁶⁹Ga", "count": 1, "place_Å": "-4.76 -3.65 -1.25", "from_the_nearest_atom_with_the_most_spin_Å": 3.37, "neighbours": "4 N at 1.93 to 1.95 Å", "spin_on_each_atom": {"HSE06": -0.002, "DD-PBE0": -0.002, "r²SCAN": -0.002, "PBEsol": -0.001, "PBEsol on the mesh": -0.001}, "spin_in_its_sphere_in_HSE06": {"s": -0.001, "p": -0.001}, "isotropic_a_MHz": {"HSE06": -11.1, "DD-PBE0": -12.2, "r²SCAN": -16.1, "PBEsol": -15.1, "PBEsol on the mesh": -14.5}, "axial_b_MHz": {"HSE06": 0.53, "DD-PBE0": 0.52, "r²SCAN": 0.56, "PBEsol": 0.56, "PBEsol on the mesh": 0.52}, "principal_values_in_HSE06_MHz": [-11.9, -11.5, -10.1], "axis_of_b_in_HSE06": "0.84 0.48 -0.25", "quadrupole_coupling_eQVzz/h_MHz": {"HSE06": -3.97, "DD-PBE0": -3.89, "r²SCAN": -3.5, "PBEsol": -2.52, "PBEsol on the mesh": -2.85}, "η_in_HSE06": 0.37}, {"nucleus": "¹⁴N", "count": 1, "place_Å": "-3.18 -4.59 -1.90", "from_the_nearest_atom_with_the_most_spin_Å": 2.88, "neighbours": "4 Ga at 1.92 to 1.96 Å", "spin_on_each_atom": {"HSE06": 0.06, "DD-PBE0": 0.066, "r²SCAN": 0.068, "PBEsol": 0.061, "PBEsol on the mesh": 0.061}, "spin_in_its_sphere_in_HSE06": {"s": 0.002, "p": 0.045}, "isotropic_a_MHz": {"HSE06": 4.12, "DD-PBE0": 3.52, "r²SCAN": 5.06, "PBEsol": 2.15, "PBEsol on the mesh": 2.11}, "core's_part_of_a_in_HSE06_MHz": -3.36, "axial_b_MHz": {"HSE06": 3.41, "DD-PBE0": 3.68, "r²SCAN": 3.82, "PBEsol": 3.22, "PBEsol on the mesh": 3.21}, "principal_values_in_HSE06_MHz": [10.9, 0.72, 0.71], "axis_of_b_in_HSE06": "0.57 0.82 0.03", "quadrupole_coupling_eQVzz/h_MHz": {"HSE06": 0.28, "DD-PBE0": 0.31, "r²SCAN": 0.33, "PBEsol": 0.33, "PBEsol on the mesh": 0.29}, "η_in_HSE06": 0.42}], "agreement_between_methods": {"about": "Each is against HSE06. The overlap is 1 − Σ|s − s′|/Σ(|s| + |s′|) over all atoms, and is 1 where their spins are the same. The counts and the mean are over the shells above that have a principal value of 5 MHz or more in HSE06, and the mean is of the changes' sizes, in the principal value whose axis lies nearest to that of HSE06's largest.", "DD-PBE0": {"overlap_of_the_atoms'_spins": 0.95, "shells_with_the_same_sign_of_a": "7 of 7", "same_strongest_shell": false, "mean_change_in_the_largest_principal_value_percent": 7}, "r²SCAN": {"overlap_of_the_atoms'_spins": 0.87, "shells_with_the_same_sign_of_a": "7 of 7", "same_strongest_shell": true, "mean_change_in_the_largest_principal_value_percent": 16}, "PBEsol": {"overlap_of_the_atoms'_spins": 0.64, "shells_with_the_same_sign_of_a": "6 of 7", "same_strongest_shell": false, "mean_change_in_the_largest_principal_value_percent": 41}}, "host_crystal": {"space_group": "P6_3mc", "primitive_cell_Å": ["3.1839 0.0000 0.0000", "-1.5920 2.7574 0.0000", "0.0000 0.0000 5.1846"], "supercell_matrix": [[3, -1, 1], [-2, -3, 2], [1, -2, -2]], "nearest_image_Å": 12.6}, "run_times": ["a rough start in PBEsol or PBEsol+U, an HSE06 relaxation, and the couplings in HSE06 and then in the three other methods, and in PBEsol on a mesh, in VASP (156 atoms): 5,344 s on 32 vCPUs (Intel Xeon)."]}